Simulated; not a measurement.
{"formula": "Cu2InTe3", "space_group": "Cc", "property": "relaxed structure and formation energy", "method": {"name": "r²SCAN+rVV10", "program": "dft", "known_error": "On compounds with a large volume per atom in our tests, it missed measured formation enthalpies by 0.06 eV per atom and volumes by 1.7% on average. Its competing phases and elements may have used any of our builds. Put on one zero, their energies agreed within 0.13 meV per atom in nine of ten, but about one magnetic run in fifty ended in another state."}, "notes": ["A learned potential took the relaxation's first steps, and DFT finished it. No distortion of lower symmetry was looked for, except any that an order of spins or orbitals brings, so the crystal may be unstable against one.", "The values with spin–orbit coupling rest on a further run, with no atom moved. All the others leave it out.", "The hull is built from a list of measured and predicted phases of these elements, in the same method. Most of those were relaxed by a learned potential and then loosely by DFT, which in a few left the potential's cell as it was.", "In our tests the cohesive energies of 22 transition metals missed by 0.4 eV per atom on average, and a compound carries its elements' errors in proportion.", "The states at the Fermi level are averaged over about 0.1 eV.", "A label such as Cu1 counts that element's sites, in the structure's order.", "The formation energy is relative to fcc Cu, fcc In and trigonal Te.", "Our list of phases has no other structure of this formula, so none was compared."], "structure": {"cell": {"a": 7.455, "b": 12.856, "c": 7.387, "beta": 109.31}, "sites": [["Cu", "4a", 0, 0.0818, 0], ["Cu", "4a", 0.01, 0.2466, 0.5007], ["In", "4a", 0.0138, 0.41, 0.014], ["Te", "4a", 0.3637, 0.0957, 0.1101], ["Te", "4a", 0.3695, 0.2663, 0.6372], ["Te", "4a", 0.4096, 0.4168, 0.1373]], "relaxed_in": "r²SCAN+rVV10", "before_relaxation": {"source": "a calculated one from the Alexandria database", "space_group": "Cc", "cell": {"a": 7.561, "b": 13.058, "c": 7.496, "beta": 109.33}, "sites": [["Cu", "4a", 0, 0.082, 0], ["Cu", "4a", 0.0112, 0.2463, 0.5011], ["In", "4a", 0.0139, 0.4104, 0.0133], ["Te", "4a", 0.3637, 0.0962, 0.1092], ["Te", "4a", 0.3704, 0.2661, 0.6376], ["Te", "4a", 0.4103, 0.4169, 0.1373]]}}, "values": {"formation_energy_eV_per_atom": -0.243, "energy_above_hull_meV_per_atom": 2, "cohesive_energy_eV_per_atom": 3.31, "band_gap_eV": 0.0, "states_at_fermi_level_per_eV_per_atom": 0.41, "unenhanced_sommerfeld_coefficient_mJ_per_K2_per_mol_of_atoms": 0.96, "density_g_per_cm3": 6.21, "volume_Å3_per_atom": 27.84, "magnetic_order": "none", "formation_energy_with_spin_orbit_eV_per_atom": -0.239, "band_gap_with_spin_orbit_eV": 0.0, "states_at_fermi_level_with_spin_orbit_per_eV_per_atom": 0.39, "dimensions_of_bonding": 3, "is_polar": true, "nearest_neighbours_Å": {"Cu–Te": 2.54, "In–Te": 2.79}, "neighbours": {"Cu1": "4 Te (3 at 2.54 and 1 at 2.57 Å) [CuTe₄ tetrahedron, angles 103 to 115°]", "Cu2": "4 Te (2 at 2.54, 1 at 2.55 and 1 at 2.56 Å) [CuTe₄ tetrahedron, angles 107 to 116°]", "In": "4 Te (2 at 2.79 and 2 at 2.82 Å) [InTe₄ tetrahedron, angles 104 to 114°]", "Te1": "2 Cu at 2.56 and 2.57 Å and 2 In at 2.82 Å", "Te2": "3 Cu at 2.54 Å and 1 In at 2.79 Å", "Te3": "3 Cu (2 at 2.54 and 1 at 2.55 Å) and 1 In at 2.79 Å"}, "lowest_mixture_of_other_formulas": [{"formula": "CuInTe2", "space_group": "I-42d", "share_of_atoms": 0.667, "formation_energy_eV_per_atom": -0.333, "structure_is_from": "the Materials Project"}, {"formula": "CuTe", "space_group": "Pmmn", "share_of_atoms": 0.333, "formation_energy_eV_per_atom": -0.069, "structure_is_from": "the Materials Project"}], "energy_above_that_mixture_meV_per_atom": 2}, "notes_on_the_results": {"notes": ["Through its 4 Te, each Cu shares corners with 7 Cu (Cu–Te–Cu 112 to 118°) and 5 In. Through its 4 Te, In shares corners with 10 Cu and 2 In (In–Te–In 101°).", "The relaxed crystal is itself among the listed phases, one from Alexandria.", "No lower state came from starting with parallel spins."]}, "run_times": {"relaxation_and_ground_state": ["The learned potential PET-MAD, first guess at the structure, which DFT may not use (12 atoms): 14 s on 4 vCPUs (Intel Xeon).", "r²SCAN+rVV10 single point, 4 runs (12 atoms): from 24 s (3×3×3 k-mesh, spin-polarised) to 1.9 min (288 k-points) on 4 vCPUs, summing to 4.2 min.", "r²SCAN+rVV10 single point (12 atoms, 96 k-points, light settings): 16 s on 16 vCPUs (Intel Xeon).", "r²SCAN+rVV10 relaxation (12 atoms, 5×5×5 k-mesh, 5 steps): 18 s on 16 vCPUs (AMD EPYC).", "r²SCAN+rVV10 single point with band energies (12 atoms, 135 k-points, bands at 211 k-points): 34 s on 16 vCPUs (AMD EPYC).", "r²SCAN+rVV10 single point with density of states (12 atoms, 4×4×4 k-mesh, 8×8×8 k-mesh for the density of states): 1.9 min on 4 vCPUs (Intel Xeon Platinum 8259CL).", "r²SCAN+rVV10+SOC single point with density of states (12 atoms, 4×4×4 k-mesh, 8×8×8 k-mesh for the density of states): 6 s on one H100 GPU.", "Together these used 44 vCPU-minutes and 6 s of an H100."]}}